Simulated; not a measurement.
{"formula": "ZrTi2Ni4P4", "space_group": "Pm", "property": "Bader charges", "method": {"name": "r²SCAN, with Bader's analysis of the density", "program": "our DFT code", "known_error": "In our tests on over 100 crystals, our DFT code's and VASP's mean charges of an element differed by 0.01 e in the median, and by about 0.3 e at most, in perchlorates, where our DFT code's match a calculation with all the electrons."}, "notes": ["Sites are numbered by element in the order of the structure's list, and are given only where an element's atoms differ by 0.05 e or more.", "A Bader charge is not an oxidation state: in a salt it's usually smaller, and in an alloy it also counts how the atoms share the space.", "Our own script averages the atoms' charges, and gives any maximum of the density on a bond between two like atoms of a non-metal or metalloid to those atoms.", "Electrons between the atoms, as in an electride, count as an atom's unless the density has a maximum there."], "values": {"mean_charges_e": {"Zr": 1.69, "Ti": 1.48, "Ni": -0.11, "P": -1.05}, "charges_of_unlike_sites_e": {"Ti1": 1.45, "Ti2": 1.5, "Ni1": -0.12, "Ni2": -0.14, "Ni3": -0.11, "Ni4": -0.07, "P1": -1.07, "P2": -1.27, "P3": -0.98, "P4": -0.89}, "mean_basin_volumes_Å3": {"Zr": 12.4, "Ti": 9.6, "Ni": 11.8, "P": 17.8}}, "structure": {"cell": {"a": 6.044, "b": 3.607, "c": 6.886, "beta": 90.68}, "sites": [["Zr", "1a", 0, 0, 0], ["Ti", "1b", 0.0521, 0.5, 0.6309], ["Ti", "1b", 0.5444, 0.5, 0.4885], ["Ni", "1a", 0.384, 0, 0.7559], ["Ni", "1a", 0.8812, 0, 0.3767], ["Ni", "1b", 0.1592, 0.5, 0.2602], ["Ni", "1b", 0.6645, 0.5, 0.8737], ["P", "1a", 0.2618, 0, 0.4335], ["P", "1a", 0.7549, 0, 0.6826], ["P", "1b", 0.3017, 0.5, 0.939], ["P", "1b", 0.7631, 0.5, 0.1981]], "relaxed_in": "r²SCAN", "starting_structure": "a calculated one from the Open Quantum Materials Database"}, "ground_state": {"method": "r²SCAN", "program": "our DFT code", "energy_above_hull_meV_per_atom": 49, "magnetic_order": "none"}, "run_times": {"this_property": ["Our DFT code, r²SCAN single point with Bader charges (11 atoms, 560 k-points): 28 s on 16 vCPUs (AMD EPYC)."]}}